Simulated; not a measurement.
{"material": "Ca(111) on VC(001) (rock salt structure)", "family": "metal films on conducting carbides and nitrides", "design": {"metal": "Ca(111)", "substrate": "VC(001)"}, "interface": "Ca(111) on VC(001) (rock salt structure)", "metal_structure": "fcc", "model": "A clean film on a clean face, at 0 K. It is strained to a common cell with at least six of its atoms to a layer, and never to a smaller one or a multiple of that, even where the two lattices match, so it usually meets the face at many different sites. The work of adhesion is the work to part them, or twice the metal's surface energy if that is less. The contact angle follows from it by the Young–Dupré equation.", "method": "r²SCAN+rVV10 with PAW at 450 eV, in the DFT code. The learned potential PET-MAD searched for the face's reconstruction and the film's placing, and DFT relaxed the lowest that it found, with the ceramic's lower half held and the film's outer layers rigid. There is no dipole correction. Each material's crystal and surface energy, and an insulator's band edges, were calculated once beforehand, and aren't among this design's timed runs.", "check_against_measurements": {"summary": "The work of adhesion was compared with published wetting, mostly read at second hand (Samsonov 1980, Xiao 1996, Nicholas 1998, Frage 2002, and others). Nearly all is of liquid drops, whose works were divided by 0.78, the median ratio of the liquids' measured tensions to the calculated surface energies. Only six pairs on these crystals were scored, too few for a verdict. Changes between Ag, Cu, Co and Ni on TiN were 0.89 J/m² off, against 1.68 for predicting none. The one change of substrate was 2.7 J/m² off, against a single doubtful angle for Co on ZrN, so the least change is supported only for a change of metal. On TiN and TiC, Ag, Cu, Co and Sn came out 0.5 to 1.2 J/m² too high. Pairs that reacted in the laboratory or were disputed were left out, though some are allowed here, such as Co on TiC. The angle was not scored, and the height is unchecked. Those six are all on the rock salt structure. Two that were found later, Cu on Mo₂C and Ag on Ti₂SnC, were missed by 0.1 and 0.2 J/m². The second was calculated to wet fully, so its value is just twice silver's surface energy. The other structures are unchecked, as are films of Sb, Bi and compounds.", "properties": {"work of adhesion": {"bar": "missed, with an error in a change of 1.30 J/m² where at most 0.45 was allowed, on 4 independent changes where 8 were needed", "least_change_taken_as_resolved": "1.5 J/m²"}}}, "work_of_adhesion_J_per_m2": 1.12, "work_to_part_J_per_m2": 1.89, "work_to_part_before_sides_relax_J_per_m2": 2.05, "work_to_part_by_PET_MAD_J_per_m2": 1.69, "given_back_as_sides_relax_J_per_m2": {"film": 0.06, "ceramic": 0.11}, "contact_angle_degrees": 0, "metal_surface_energy_J_per_m2": 0.56, "ceramic_surface_energy_mean_of_both_faces_J_per_m2": 1.71, "first_layer_above_highest_ceramic_atom_angstrom": 2.27, "first_layer_to_nearest_ceramic_atom": {"Ca–C": {"least_angstrom": 2.48, "mean_angstrom": 2.6, "film_atoms": 7, "film_atoms_near_the_least": 7, "near_means_within_angstrom": 0.35}, "Ca–V": {"least_angstrom": 2.83, "mean_angstrom": 2.98, "film_atoms": 7, "film_atoms_near_the_least": 6, "near_means_within_angstrom": 0.35}}, "in_the_top_angstrom_of_a_cell_of_the_bare_face": "1 C and 1 V", "area_angstrom2": 94.2, "film_principal_strains": [0.0548, -0.043], "angle_as_laid_between_film_shortest_in_plane_bond_and_face_shortest_repeat_degrees": 6.3, "k_mesh": [4, 2, 1], "structure_relaxed_by_PET_MAD": {"cell_angstrom": [[2.926, 5.852, 0.0], [-11.705, 8.779, 0.0], [0.0, 0.0, 29.38]], "elements": ["C", "C", "C", "C", "C", "C", "C", "C", "C", "C", "C", "V", "V", "V", "V", "V", "V", "V", "V", "V", "V", "V", "C", "C", "C", "C", "C", "C", "C", "C", "C", "C", "C", "V", "V", "V", "V", "V", "V", "V", "V", "V", "V", "V", "C", "C", "C", "C", "C", "C", "C", "C", "C", "C", "C", "V", "V", "V", "V", "V", "V", "V", "V", "V", "V", "V", "C", "C", "C", "C", "C", "C", "C", "C", "C", "C", "C", "V", "V", "V", "V", "V", "V", "V", "V", "V", "V", "V", "Ca", "Ca", "Ca", "Ca", "Ca", "Ca", "Ca", "Ca", "Ca", "Ca", "Ca", "Ca", "Ca", "Ca", "Ca", "Ca", "Ca", "Ca", "Ca", "Ca", "Ca", "Ca", "Ca", "Ca", "Ca", "Ca", "Ca", "Ca"], "positions_angstrom": [[-7.316, 10.241, 5.5], [-7.316, 13.168, 5.5], [-4.39, 7.315, 5.5], [-4.39, 10.241, 5.5], [-7.316, 7.315, 5.5], [-1.464, 4.389, 5.5], [-1.464, 7.315, 5.5], [-4.39, 4.389, 5.5], [-10.242, 10.241, 5.5], [1.462, 4.389, 5.5], [-1.464, 1.463, 5.5], [-8.779, 8.778, 5.676], [-8.779, 11.704, 5.676], [-5.853, 5.852, 5.676], [-5.853, 8.778, 5.676], [-5.853, 11.704, 5.676], [-2.927, 2.926, 5.676], [-2.927, 5.852, 5.676], [-2.927, 8.778, 5.676], [2.926, 5.852, 5.676], [-0.0, 2.926, 5.676], [-0.0, 5.852, 5.676], [-8.779, 8.779, 7.616], [-8.779, 11.705, 7.616], [-5.852, 5.852, 7.616], [-5.852, 8.779, 7.616], [-5.852, 11.705, 7.616], [-2.926, 2.926, 7.616], [-2.926, 5.852, 7.616], [-2.926, 8.779, 7.616], [-0.0, 0.0, 7.616], [-0.0, 2.926, 7.616], [0.0, 5.852, 7.616], [-7.316, 10.242, 7.616], [-7.316, 13.168, 7.616], [-4.389, 7.316, 7.616], [-4.389, 10.242, 7.616], [-7.316, 7.316, 7.616], [-1.463, 4.389, 7.616], [-1.463, 7.316, 7.616], [-4.389, 4.389, 7.616], [-10.242, 10.242, 7.616], [1.463, 4.389, 7.616], [-1.463, 1.463, 7.616], [-7.316, 10.24, 9.665], [-7.31, 13.19, 9.664], [-4.398, 7.31, 9.69], [-4.402, 10.224, 9.674], [-7.321, 7.29, 9.669], [-1.459, 4.394, 9.701], [-1.462, 7.312, 9.702], [-4.392, 4.381, 9.704], [-10.23, 10.254, 9.665], [1.473, 4.389, 9.69], [-1.457, 1.469, 9.702], [-8.756, 8.777, 9.603], [-8.75, 11.723, 9.614], [-5.852, 5.832, 9.631], [-5.881, 8.763, 9.623], [-5.875, 11.703, 9.609], [-2.922, 2.927, 9.659], [-2.932, 5.852, 9.656], [-2.921, 8.768, 9.637], [-0.009, 0.02, 9.622], [-0.013, 2.937, 9.632], [0.01, 5.859, 9.654], [-8.76, 8.791, 11.915], [-8.747, 11.726, 11.874], [-5.886, 5.839, 11.914], [-5.888, 8.759, 11.865], [-5.88, 11.696, 11.918], [-2.923, 2.928, 11.851], [-2.939, 5.844, 11.908], [-2.956, 8.769, 12.006], [2.958, 5.871, 11.928], [0.031, 2.939, 11.992], [0.016, 5.866, 11.897], [-7.323, 10.244, 11.59], [-7.288, 13.24, 11.573], [-4.438, 7.325, 11.61], [-4.451, 10.203, 11.575], [-7.35, 7.244, 11.582], [-1.451, 4.405, 11.63], [-1.461, 7.309, 11.631], [-4.407, 4.394, 11.64], [-10.187, 10.27, 11.558], [1.516, 4.37, 11.61], [-1.436, 1.462, 11.641], [-11.656, 17.622, 14.286], [-8.43, 19.715, 14.269], [-8.111, 15.85, 14.227], [-15.194, 19.406, 14.23], [-11.952, 21.412, 14.259], [-16.331, 26.711, 14.198], [-15.717, 23.135, 14.2], [-10.192, 20.508, 17.527], [-9.786, 16.729, 17.511], [-6.449, 18.822, 17.476], [-13.934, 22.2, 17.489], [-10.602, 24.285, 17.513], [-17.73, 23.849, 17.442], [-14.354, 25.951, 17.45], [-8.965, 22.796, 20.677], [-8.547, 19.034, 20.677], [-8.129, 15.272, 20.677], [-12.727, 24.469, 20.677], [-12.309, 20.706, 20.677], [-16.49, 26.141, 20.677], [-16.072, 22.378, 20.677], [-10.916, 18.895, 23.88], [-7.572, 20.985, 23.88], [-7.154, 17.223, 23.88], [-14.678, 20.567, 23.88], [-11.334, 22.657, 23.88], [-15.514, 28.092, 23.88], [-15.096, 24.329, 23.88]]}, "structure_relaxed_by_DFT": {"cell_angstrom": [[2.926, 5.852, 0.0], [-11.705, 8.779, 0.0], [0.0, 0.0, 29.38]], "elements": ["C", "C", "C", "C", "C", "C", "C", "C", "C", "C", "C", "V", "V", "V", "V", "V", "V", "V", "V", "V", "V", "V", "C", "C", "C", "C", "C", "C", "C", "C", "C", "C", "C", "V", "V", "V", "V", "V", "V", "V", "V", "V", "V", "V", "C", "C", "C", "C", "C", "C", "C", "C", "C", "C", "C", "V", "V", "V", "V", "V", "V", "V", "V", "V", "V", "V", "C", "C", "C", "C", "C", "C", "C", "C", "C", "C", "C", "V", "V", "V", "V", "V", "V", "V", "V", "V", "V", "V", "Ca", "Ca", "Ca", "Ca", "Ca", "Ca", "Ca", "Ca", "Ca", "Ca", "Ca", "Ca", "Ca", "Ca", "Ca", "Ca", "Ca", "Ca", "Ca", "Ca", "Ca", "Ca", "Ca", "Ca", "Ca", "Ca", "Ca", "Ca"], "positions_angstrom": [[-7.316, 10.241, 5.5], [-7.316, 13.168, 5.5], [-4.39, 7.315, 5.5], [-4.39, 10.241, 5.5], [-7.316, 7.315, 5.5], [-1.464, 4.389, 5.5], [-1.464, 7.315, 5.5], [-4.39, 4.389, 5.5], [-10.242, 10.241, 5.5], [1.462, 4.389, 5.5], [-1.464, 1.463, 5.5], [-8.779, 8.778, 5.676], [-8.779, 11.704, 5.676], [-5.853, 5.852, 5.676], [-5.853, 8.778, 5.676], [-5.853, 11.704, 5.676], [-2.927, 2.926, 5.676], [-2.927, 5.852, 5.676], [-2.927, 8.778, 5.676], [2.926, 5.852, 5.676], [-0.0, 2.926, 5.676], [-0.0, 5.852, 5.676], [-8.779, 8.779, 7.616], [-8.779, 11.705, 7.616], [-5.852, 5.852, 7.616], [-5.852, 8.779, 7.616], [-5.852, 11.705, 7.616], [-2.926, 2.926, 7.616], [-2.926, 5.852, 7.616], [-2.926, 8.779, 7.616], [0.0, 0.0, 7.616], [0.0, 2.926, 7.616], [0.0, 5.852, 7.616], [-7.316, 10.242, 7.616], [-7.316, 13.168, 7.616], [-4.389, 7.316, 7.616], [-4.389, 10.242, 7.616], [-7.316, 7.316, 7.616], [-1.463, 4.389, 7.616], [-1.463, 7.316, 7.616], [-4.389, 4.389, 7.616], [-10.242, 10.242, 7.616], [1.463, 4.389, 7.616], [-1.463, 1.463, 7.616], [-7.316, 10.243, 9.69], [-7.306, 13.186, 9.69], [-4.4, 7.308, 9.715], [-4.403, 10.224, 9.698], [-7.325, 7.298, 9.695], [-1.457, 4.391, 9.727], [-1.466, 7.316, 9.726], [-4.396, 4.384, 9.726], [-10.227, 10.258, 9.692], [1.476, 4.396, 9.714], [-1.454, 1.47, 9.725], [-8.762, 8.78, 9.601], [-8.754, 11.721, 9.617], [-5.86, 5.825, 9.629], [-5.876, 8.765, 9.622], [-5.864, 11.701, 9.604], [-2.923, 2.927, 9.65], [-2.927, 5.853, 9.646], [-2.923, 8.77, 9.624], [0.003, 0.028, 9.622], [-0.004, 2.934, 9.623], [0.006, 5.855, 9.647], [-8.76, 8.788, 11.874], [-8.745, 11.723, 11.824], [-5.882, 5.836, 11.861], [-5.885, 8.76, 11.816], [-5.873, 11.698, 11.88], [-2.923, 2.928, 11.806], [-2.936, 5.847, 11.856], [-2.954, 8.77, 11.972], [2.958, 5.87, 11.88], [0.033, 2.936, 11.964], [0.016, 5.86, 11.838], [-7.317, 10.244, 11.596], [-7.287, 13.22, 11.581], [-4.438, 7.313, 11.621], [-4.441, 10.206, 11.588], [-7.347, 7.267, 11.593], [-1.456, 4.398, 11.646], [-1.459, 7.314, 11.646], [-4.405, 4.389, 11.649], [-10.188, 10.274, 11.575], [1.513, 4.387, 11.619], [-1.442, 1.466, 11.65], [-11.666, 17.628, 14.29], [-8.487, 19.729, 14.26], [-8.195, 15.812, 14.232], [-15.145, 19.467, 14.24], [-11.919, 21.414, 14.258], [-16.367, 26.671, 14.202], [-15.698, 23.178, 14.21], [-10.194, 20.552, 17.54], [-9.783, 16.792, 17.533], [-6.439, 18.886, 17.474], [-13.938, 22.219, 17.483], [-10.6, 24.311, 17.532], [-17.724, 23.903, 17.454], [-14.361, 25.983, 17.458], [-9.006, 22.758, 20.692], [-8.588, 18.996, 20.692], [-8.17, 15.233, 20.692], [-12.768, 24.43, 20.692], [-12.35, 20.668, 20.692], [-16.53, 26.102, 20.692], [-16.112, 22.34, 20.692], [-10.957, 18.856, 23.895], [-7.612, 20.946, 23.895], [-7.194, 17.184, 23.895], [-14.719, 20.528, 23.895], [-11.375, 22.618, 23.895], [-15.555, 28.053, 23.895], [-15.137, 24.291, 23.895]]}, "work_of_adhesion_is_capped": "The calculated work to part is larger than the metal's own work of cohesion, so the work of adhesion is the latter. The work to part is the interface's, and a margin of under about 0.1 J/m² doesn't settle which would break first.", "run_times": ["search of a film's placings with PET-MAD (116 atoms): 76 s on 16 vCPUs (Intel Xeon).", "r²SCAN+rVV10 relaxation of a slab, 5 runs (28 to 116 atoms): 17 to 493 s each on 16 vCPUs (AMD EPYC, Intel Xeon)."]}